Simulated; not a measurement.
{"formula": "CdGaSbS", "space_group": "R3m", "property": "electronic permittivity and Born charges", "method": {"name": "HSE06 perturbation theory, with the ions held, on the structure from r²SCAN+rVV10", "program": "dft", "known_error": "In our tests of HSE06 on 19 crystals without moments, the electronic permittivity was typically 2% from the measured one, and at worst 35% too low."}, "notes": ["The indices and the reflectance, at normal incidence, hold well below the gap and above the vibrations, and the polarisability is by Clausius and Mossotti's relation. A single permittivity is a mean over directions, and the single index and the reflectance follow from the mean electronic permittivity. The principal indices are listed lowest first, and the birefringence is their spread.", "Tensors have x along a and y in the plane of a and b, and a Born tensor is that of the atom at its site's listed position, with a row for each direction of the field.", "The structure's stability wasn't tested in HSE06.", "The values leave out spin–orbit coupling.", "The remaining notes are on the crystal's structure and ground state.", "Without spin–orbit coupling, a narrow gap in r²SCAN+rVV10 of a compound of Sb, Te, Hg or Tl can be too wide as well as too narrow.", "With spin–orbit coupling a gap in r²SCAN+rVV10 is usually too narrow, so it needn't be nearer the real one than the gap without."], "caution": "Some of these results are doubtful; see the notes after them.", "structure": {"cell": {"a": 4.239, "c": 20.65}, "sites": [["Cd", "3a", 0, 0, 0], ["Ga", "3a", 0, 0, 0.489], ["Sb", "3a", 0, 0, 0.8655], ["S", "3a", 0, 0, 0.3762]], "relaxed_in": "r²SCAN+rVV10", "starting_structure": "a calculated one, made by putting other elements into a structure from the Materials Project or the Crystallography Open Database and relaxing it with the learned potential PET-OMat"}, "values": {"electronic_permittivity": 8.51, "refractive_index": 2.92, "principal_refractive_indices": [2.776, 2.986, 2.986], "birefringence": 0.209, "reflectance_below_the_gap": 0.24, "electronic_polarisability_Å3_per_formula_unit": 18.3, "electronic_permittivity_tensor": [[8.92, 0, 0], [0, 8.92, 0], [0, 0, 7.71]], "born_charges_e": [{"site": "Cd", "mean": 2.19, "tensor": [[2.08, 0, 0], [0, 2.08, 0], [0, 0, 2.41]]}, {"site": "Ga", "mean": 2.09, "tensor": [[2.07, 0, 0], [0, 2.07, 0], [0, 0, 2.14]]}, {"site": "Sb", "mean": -1.61, "tensor": [[-1.83, 0, 0], [0, -1.83, 0], [0, 0, -1.18]]}, {"site": "S", "mean": -2.67, "tensor": [[-2.32, 0, 0], [0, -2.32, 0], [0, 0, -3.37]]}]}, "ground_state": {"method": "r²SCAN+rVV10", "program": "dft", "energy_above_hull_meV_per_atom": 14, "magnetic_order": "none"}, "notes_on_the_results": {"notes": ["Where the gap without exact exchange is narrow or closed, as it is here, HSE06's electronic permittivity can be far off."]}, "run_times": {"this_property": ["HSE06 single point (4 atoms, 108 k-points): 14 s on 16 vCPUs (AMD EPYC).", "HSE06 DFPT permittivity and Born charges with their ground state (4 atoms, 108 k-points): 4.2 min on 16 vCPUs (AMD EPYC).", "HSE06 DFPT permittivity and Born charges with their ground state (4 atoms, 256 k-points, 2,048-point k-mesh for the field's response in a reduced basis, 4,840-point k-mesh for the sum of the electric susceptibility, 3×3×3 k-mesh for the exact exchange in that response): 8.9 min on 32 vCPUs (AMD EPYC).", "Together these used 5.9 vCPU-hours."]}}